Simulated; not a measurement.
{"formula": "Ca3Zr2O7", "space_group": "Cmcm", "property": "electronic permittivity and Born charges", "method": {"name": "HSE06 perturbation theory, with the ions held, on the structure from r²SCAN", "program": "dft", "known_error": "In our tests of HSE06 on 19 crystals without moments, the electronic permittivity was typically 2% from the measured one, and at worst 35% too low."}, "notes": ["Those differ slightly, which adds to the error of any difference between the runs, and can by itself fail a check.", "The indices and the reflectance, at normal incidence, hold well below the gap and above the vibrations, and the polarisability is by Clausius and Mossotti's relation. A single permittivity is a mean over directions, and the single index and the reflectance follow from the mean electronic permittivity. The principal indices are listed lowest first, and the birefringence is their spread.", "Tensors have x along a and y in the plane of a and b, and a Born tensor is that of the atom at its site's listed position, with a row for each direction of the field. An element's sites are numbered in the structure's order.", "The remaining notes are on the crystal's structure and ground state.", "The gap in r²SCAN is typically 20 to 30% too narrow, by our tests."], "caution": "Some of these results are doubtful; see the notes after them.", "structure": {"cell": {"a": 19.847, "b": 5.753, "c": 5.738}, "sites": [["Ca", "4c", 0, 0.2217, 0.25], ["Ca", "8g", 0.1923, 0.2435, 0.25], ["Zr", "8g", 0.1014, 0.745, 0.25], ["O", "4c", 0, 0.6296, 0.25], ["O", "8e", 0.0763, 0, 0], ["O", "8e", 0.3726, 0, 0], ["O", "8g", 0.2008, 0.8529, 0.25]], "relaxed_in": "r²SCAN", "starting_structure": "a calculated one from the Materials Project"}, "values": {"electronic_permittivity": 3.76, "refractive_index": 1.94, "principal_refractive_indices": [1.923, 1.946, 1.95], "birefringence": 0.027, "reflectance_below_the_gap": 0.102, "electronic_polarisability_Å3_per_formula_unit": 18.7, "electronic_permittivity_tensor": [[3.79, 0, 0], [0, 3.8, 0], [0, 0, 3.7]], "born_charges_e": [{"site": "Ca1", "mean": 2.4, "tensor": [[2.2, 0, 0], [0, 2.54, 0], [0, 0, 2.44]]}, {"site": "Ca2", "mean": 2.41, "tensor": [[2.6, 0.15, 0], [-0.03, 2.44, 0], [0, 0, 2.2]]}, {"site": "Zr", "mean": 5.43, "tensor": [[5.32, 0.38, 0], [-0.5, 5.64, 0], [0, 0, 5.34]]}, {"site": "O1", "mean": -2.62, "tensor": [[-4.03, 0, 0], [0, -2.14, 0], [0, 0, -1.68]]}, {"site": "O2", "mean": -2.61, "tensor": [[-1.79, 0, 0], [0, -2.99, 1.08], [0, 1.22, -3.04]]}, {"site": "O3", "mean": -2.65, "tensor": [[-1.68, 0, 0], [0, -3.17, -1.2], [0, -1.31, -3.11]]}, {"site": "O4", "mean": -2.47, "tensor": [[-3.53, -0.25, 0], [-0.26, -2.12, 0], [0, 0, -1.77]]}]}, "ground_state": {"method": "r²SCAN", "program": "dft", "energy_above_hull_meV_per_atom": 61, "magnetic_order": "none"}, "notes_on_the_results": {"notes": ["The field's k-mesh was a little too coarse. So HSE06's response is corrected by two thirds of the change that r²SCAN shows from that mesh to a converged one, since HSE06's electronic permittivity changed by about that share in our tests. Uncorrected, the mean electronic permittivity is 3.75.", "The structure's stability wasn't tested in HSE06. In r²SCAN a vibration at Γ is imaginary, at 143i cm⁻¹.", "The remaining notes are on the crystal's structure and ground state.", "Another structure of this formula, one built by analogy in space group Cmc2_1, lies 37 meV per atom below the crystal."]}, "run_times": {"this_property": ["HSE06 single point (24 atoms, 15 k-points): 18 s on 16 vCPUs (AMD EPYC).", "HSE06 DFPT permittivity and Born charges with their ground state (24 atoms, 15 k-points): 11 min on 16 vCPUs (AMD EPYC).", "r²SCAN DFPT permittivity and Born charges with their ground state (24 atoms, 15 k-points): 56 s on 16 vCPUs (AMD EPYC).", "r²SCAN DFPT permittivity and Born charges with their ground state (24 atoms, 32 k-points, further k-points of its own for the field's response): 25 s on 16 vCPUs (AMD EPYC).", "Together these used 3.4 vCPU-hours."]}}